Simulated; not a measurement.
{"formula": "Y2SnS4", "space_group": "C2/m", "property": "band gap", "method": {"name": "HSE06, without phonons or spin–orbit coupling, but for the values that name the coupling", "program": "dft", "known_error": "In our tests on 150 semiconductors to which it gave 1 to 4 eV, HSE06 missed the measured gap by 0.3 eV on average, and was up to about 1 eV too narrow in ionic ones."}, "notes": ["HSE06's band edges were sought on its k-mesh, at points where the ground state's bands lie at or near their edges, and where its own levels pointed to a narrower gap. So a place that symmetry doesn't fix is usually taken from those bands, and is only rough.", "The change that spin–orbit coupling makes to the gap is from HSE06 made self-consistent with it.", "Coordinates of k are in the reciprocal axes of the conventional cell."], "structure": {"cell": {"a": 14.797, "b": 3.983, "c": 6.877, "beta": 115.49}, "sites": [["Y", "4i", 0.2731, 0, 0.2809], ["Sn", "2a", 0, 0, 0], ["S", "4i", 0.1323, 0, 0.4502], ["S", "4i", 0.3547, 0, 0.9963]], "relaxed_in": "r²SCAN+rVV10", "starting_structure": "a calculated one from the Alexandria database"}, "values": {"band_gap_eV": 1.48, "gap_type": "indirect", "valence_top_at": "zone-boundary point k = (1, 0, 0)", "conduction_bottom_at": "Γ", "least_direct_gap_eV": 2.12, "least_direct_gap_at": "near k = (0.89, 0, −0.27)", "band_gap_with_spin_orbit_eV": 1.47, "least_direct_gap_with_spin_orbit_eV": 2.1}, "ground_state": {"method": "r²SCAN+rVV10", "program": "dft", "energy_above_hull_meV_per_atom": 97, "band_gap_eV": 1.1, "band_gap_with_spin_orbit_eV": 1.08, "magnetic_order": "none"}, "run_times": {"this_property": ["HSE06 single point with band energies, 2 runs (7 atoms): 8 s (36 k-points, bands at 1 k-point) and 14 s (80 k-points, bands at 6 k-points) on 16 vCPUs (AMD EPYC).", "HSE06+SOC single point with band energies (7 atoms, 36 k-points, bands at 1 k-point): 30 s on 16 vCPUs (AMD EPYC).", "Together these used 14 vCPU-minutes."]}}